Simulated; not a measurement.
{"material": "amorphous SiO₂/largely crystalline HfO₂ with an oxide layer of 50% Bi and 50% Ge", "family": "dipole layers between amorphous silica and largely crystalline hafnia", "design": {"dopant": "Ge", "codopant": "Bi", "share": 50}, "added_cations_1e14_per_cm2": {"Bi": 3.63, "Ge": 3.63}, "method": "Learned potentials made this structure. NEP89 quenched the two films, and PET-MAD relaxed them, and then, with every mass set to 25 u, melted the middle of the stack at 5000 K, held it at 3200 K for 4.5 ps, cooled it to 1400 K in 9 ps and then to 100 K, and relaxed it. r²SCAN at 500 eV (PAW, Γ point, dipole correction) then relaxed it for up to 12 steps, towards 0.12 eV/Å. Atoms tagged 0 stayed where the potentials put them, and those tagged 2 moved as one body. The undoped stacks' and crystalline oxides' values were calculated beforehand in the DFT code, with the same PAW files. A threshold shift is the vacuum step of a blank, which is the same stack with a layer of HfO₂, less this stack's.", "check_against_measurements": "This method missed its check: for six elements, differences between mean shifts were 0.32 V off, where 0.25 was allowed and predicting no change gives 0.44. That supports a large change's direction, and not its size. The other quantities are unchecked. No measured shift was compared for Bi. No measured shift was compared for Ge.", "limits": "There is no silicon channel, gate metal or fixed charge, and the layer was put at the interface by hand. The potentials have no explicit long-range electrostatics. PET-MAD's energies favour large dipoles more than r²SCAN's do, so it probably exaggerates differences between layers. The slab's free faces can set its gap. The melt's height is fixed by an assumed volume for each oxide, which the added thickness mostly repeats.", "note": "This is one small glass. Its step scatters from glass to glass by 0.6 to 1.2 V, depending on the layer, so only the mean of many is a prediction. A state's shares are as the DFT code divides it among the atoms, and another division would give other shares.", "zero_of_the_shifts": "The blank only adds HfO₂ to HfO₂, which should shift nothing, yet its vacuum step lies 0.26 ± 0.05 V from that of the stack with no layer, for an unknown cause. So the zero of these shifts is unsure by about that much, and those from the blank were mostly more negative than the measured ones.", "threshold_shift_of_all_cells_V": {"mean": -0.493, "standard_error": 0.067, "cells": 128, "mean_from_the_stack_with_no_layer": -0.228}, "r2SCAN": {"vacuum_step_hafnia_less_silica_eV": -1.702, "slab_gap_eV": 3.949, "highest_filled_state_shares": {"O": 0.82, "Si": 0.0, "Hf": 0.03, "Ge": 0.0, "Bi": 0.14}, "lowest_empty_state_shares": {"O": 0.46, "Si": 0.0, "Hf": 0.15, "Ge": 0.04, "Bi": 0.36}, "threshold_shift_V": 0.906, "largest_force_left_eV_per_angstrom": 0.061, "dopants": {"Bi": {"effective_coordination_number": 3.82, "oxygen_bond_angstrom": 2.2, "share_of_its_oxygens_on_Si": 0.29, "share_of_its_oxygens_on_Hf": 0.71}, "Ge": {"effective_coordination_number": 4.18, "oxygen_bond_angstrom": 1.781, "share_of_its_oxygens_on_Si": 0.06, "share_of_its_oxygens_on_Hf": 0.88}}, "Si_O_Si_bridges": 42, "oxygens_on_one_Si": 12, "O_O_bonds": 0}, "structure_from_the_learned_potentials": {"cell_angstrom": [10.5, 10.5, 29.0], "elements": "O Si O O Si O O O Si O O O Si Si O O Si O O Si Si Si O O O O O O O Si Si O O Si O Si Si O Si O O O O O O O Si O O Si O Si O Si O Si O O O Si O O O Si O O Si Si O O O O O O Hf O O Hf O Hf O Hf O O Hf O O O O O O Hf O O Hf Hf O O Hf O Hf O O O O O O Hf Hf Hf O Hf O Hf Hf O Hf O O O O Hf O O O Hf Hf O O Hf O O O Hf O O Hf O O O Hf O O O Ge O Bi O O O O Bi O O Bi Ge O O O Bi O O O O Ge Ge", "tags": "1110100111100111100000000110110111001101000010001111101001101001000010112221222212112121221121211111221121111122211211221122122112221211122212211111111111111111111111", "positions_angstrom": [[1.297, 10.166, 11.51], [0.505, 1.062, 11.813], [5.892, 6.067, 8.988], [5.727, 4.44, 7.17], [3.755, 4.14, 15.077], [9.86, 3.636, 5.771], [4.069, 10.345, 7.509], [9.362, 9.06, 10.499], [1.435, 3.607, 13.233], [6.939, 3.914, 9.578], [7.522, 7.652, 10.282], [3.89, 1.062, 5.167], [5.192, 7.603, 5.955], [6.778, 4.569, 15.169], [0.644, 6.099, 10.118], [3.103, 6.071, 9.208], [1.646, 6.806, 9.113], [2.062, 2.992, 5.519], [9.553, 6.292, 5.929], [6.739, 4.906, 8.328], [4.602, 10.347, 5.964], [10.162, 10.208, 6.396], [0.714, 2.523, 7.707], [4.682, 3.587, 5.082], [3.867, 2.398, 7.425], [5.269, 7.833, 12.587], [2.934, 4.074, 13.677], [0.279, 1.008, 5.599], [8.871, 2.297, 8.878], [8.416, 8.573, 9.222], [3.622, 2.554, 5.806], [3.074, 0.504, 9.621], [6.41, 1.1, 14.266], [8.626, 7.937, 11.506], [6.201, 0.14, 6.132], [4.479, 6.776, 8.798], [2.39, 9.708, 10.39], [0.302, 1.548, 10.255], [4.22, 1.172, 8.451], [5.486, 1.559, 9.304], [7.399, 4.626, 5.194], [4.439, 8.884, 5.257], [8.222, 4.952, 7.642], [5.248, 6.187, 5.16], [4.801, 8.052, 9.754], [1.017, 6.368, 7.636], [5.783, 4.693, 5.578], [9.318, 7.638, 8.264], [1.876, 8.425, 9.458], [10.277, 5.366, 11.249], [3.491, 9.096, 11.492], [5.118, 8.685, 11.182], [1.511, 2.179, 12.454], [8.778, 4.847, 6.095], [6.03, 9.998, 11.196], [7.301, 9.563, 6.634], [8.658, 9.953, 5.855], [0.845, 4.744, 12.258], [5.298, 8.89, 14.962], [10.303, 7.266, 7.02], [7.635, 2.145, 11.308], [10.142, 0.188, 7.951], [4.367, 7.405, 7.325], [8.227, 3.106, 10.137], [7.586, 9.566, 8.237], [0.325, 8.695, 6.366], [10.347, 1.604, 8.718], [0.586, 2.57, 6.091], [9.308, 4.189, 10.71], [6.732, 8.081, 6.232], [9.737, 0.903, 12.833], [5.234, 6.336, 18.401], [8.781, 9.429, 21.903], [5.282, 6.706, 22.102], [1.783, 8.181, 23.488], [2.014, 1.109, 17.86], [3.524, 1.785, 23.912], [0.029, 0.344, 22.382], [5.275, 4.177, 21.906], [0.029, 5.593, 22.389], [0.349, 2.801, 19.384], [5.284, 8.18, 23.493], [3.603, 5.651, 15.773], [8.709, 10.262, 17.989], [7.03, 0.342, 22.389], [3.552, 5.377, 20.329], [7.028, 1.782, 23.917], [4.128, 0.427, 16.373], [0.032, 9.476, 23.855], [1.78, 6.706, 22.1], [6.804, 8.223, 19.316], [7.426, 6.444, 18.097], [1.778, 1.457, 22.096], [9.132, 7.76, 18.542], [8.776, 2.929, 23.493], [2.72, 9.679, 17.38], [8.011, 9.764, 15.214], [6.952, 4.977, 16.725], [9.006, 3.932, 19.778], [3.927, 9.9, 18.95], [1.776, 2.928, 23.489], [7.035, 9.476, 23.865], [2.979, 7.503, 17.934], [3.531, 2.731, 19.69], [3.531, 7.036, 23.912], [7.154, 0.308, 20.188], [0.682, 9.448, 17.635], [5.299, 4.425, 19.752], [9.305, 8.862, 16.579], [8.491, 1.014, 14.419], [0.028, 1.782, 23.913], [3.53, 5.593, 22.387], [8.781, 6.707, 22.101], [3.604, 8.593, 13.6], [10.48, 0.932, 18.375], [8.779, 1.459, 22.1], [1.944, 3.949, 19.865], [9.639, 1.476, 16.026], [3.534, 9.479, 23.864], [0.033, 7.034, 23.916], [5.842, 1.617, 17.848], [8.509, 9.294, 19.752], [5.287, 9.427, 21.907], [5.28, 1.455, 22.103], [9.005, 5.167, 18.293], [8.783, 8.18, 23.49], [7.029, 5.592, 22.39], [0.138, 5.222, 20.321], [9.414, 6.577, 11.9], [3.529, 0.343, 22.386], [7.019, 4.225, 23.867], [1.786, 9.428, 21.902], [8.704, 2.221, 18.53], [5.276, 2.93, 23.492], [7.036, 5.52, 20.151], [10.239, 0.061, 20.138], [3.877, 2.127, 17.687], [8.77, 4.179, 21.909], [7.034, 7.032, 23.918], [1.776, 4.177, 21.906], [6.991, 7.915, 14.422], [0.022, 4.224, 23.863], [3.525, 4.228, 23.864], [6.89, 3.074, 19.98], [3.676, 5.789, 17.536], [7.764, 7.529, 16.344], [5.63, 1.539, 11.41], [3.181, 2.988, 16.037], [2.047, 5.054, 18.119], [0.444, 3.506, 14.48], [3.867, 0.078, 13.612], [9.72, 3.627, 16.1], [10.372, 9.036, 14.863], [8.029, 8.495, 12.864], [4.724, 8.155, 19.822], [5.054, 0.214, 14.896], [4.522, 4.126, 17.892], [1.939, 7.42, 13.537], [2.639, 8.78, 15.523], [0.787, 6.905, 18.53], [0.332, 6.994, 16.358], [6.93, 5.936, 14.292], [5.342, 3.894, 14.793], [7.961, 3.394, 14.857], [1.15, 7.893, 15.014], [7.089, 1.622, 18.998]]}, "structure_after_r2SCAN": {"cell_angstrom": [10.5, 10.5, 29.0], "elements": "O Si O O Si O O O Si O O O Si Si O O Si O O Si Si Si O O O O O O O Si Si O O Si O Si Si O Si O O O O O O O Si O O Si O Si O Si O Si O O O Si O O O Si O O Si Si O O O O O O Hf O O Hf O Hf O Hf O O Hf O O O O O O Hf O O Hf Hf O O Hf O Hf O O O O O O Hf Hf Hf O Hf O Hf Hf O Hf O O O O Hf O O O Hf Hf O O Hf O O O Hf O O Hf O O O Hf O O O Ge O Bi O O O O Bi O O Bi Ge O O O Bi O O O O Ge Ge", "tags": "1110100111100111100000000110110111001101000010001111101001101001000010112221222212112121221121211111221121111122211211221122122112221211122212211111111111111111111111", "positions_angstrom": [[1.402, 10.2, 11.515], [0.669, 1.138, 11.764], [5.887, 6.053, 9.006], [5.727, 4.44, 7.17], [4.068, 4.232, 14.797], [9.86, 3.636, 5.771], [4.069, 10.345, 7.509], [9.454, 9.093, 10.42], [1.67, 3.673, 13.154], [6.958, 3.917, 9.583], [7.567, 7.711, 10.298], [3.89, 1.062, 5.167], [5.192, 7.603, 5.955], [7.078, 4.699, 14.904], [0.677, 6.077, 10.113], [3.113, 6.074, 9.224], [1.658, 6.809, 9.109], [2.062, 2.992, 5.519], [9.553, 6.292, 5.929], [6.739, 4.906, 8.328], [4.602, 10.347, 5.964], [10.162, 10.208, 6.396], [0.714, 2.523, 7.707], [4.682, 3.587, 5.082], [3.867, 2.398, 7.425], [5.432, 7.86, 12.486], [3.201, 4.187, 13.417], [0.279, 1.008, 5.599], [8.885, 2.293, 8.924], [8.446, 8.604, 9.202], [3.622, 2.554, 5.806], [3.098, 0.519, 9.611], [6.518, 1.2, 14.125], [8.734, 8.011, 11.463], [6.201, 0.14, 6.132], [4.479, 6.776, 8.798], [2.451, 9.707, 10.371], [0.408, 1.572, 10.213], [4.22, 1.172, 8.451], [5.502, 1.578, 9.273], [7.399, 4.626, 5.194], [4.439, 8.884, 5.257], [8.222, 4.952, 7.642], [5.248, 6.187, 5.16], [4.858, 8.093, 9.673], [1.017, 6.368, 7.636], [5.783, 4.693, 5.578], [9.318, 7.638, 8.264], [1.896, 8.426, 9.46], [10.303, 5.388, 11.263], [3.595, 9.097, 11.425], [5.239, 8.708, 11.087], [1.703, 2.259, 12.348], [8.778, 4.847, 6.095], [6.114, 10.041, 11.109], [7.301, 9.563, 6.634], [8.658, 9.953, 5.855], [0.836, 4.768, 12.314], [5.468, 8.951, 14.843], [10.303, 7.266, 7.02], [7.668, 2.174, 11.35], [10.142, 0.188, 7.951], [4.367, 7.405, 7.325], [8.245, 3.129, 10.169], [7.586, 9.566, 8.237], [0.325, 8.695, 6.366], [10.347, 1.604, 8.718], [0.586, 2.57, 6.091], [9.319, 4.22, 10.739], [6.732, 8.081, 6.232], [9.904, 1.056, 12.78], [5.489, 6.401, 18.178], [9.029, 9.506, 21.68], [5.529, 6.783, 21.879], [2.03, 8.257, 23.265], [2.231, 1.211, 17.651], [3.771, 1.862, 23.689], [0.276, 0.421, 22.159], [5.522, 4.254, 21.683], [0.276, 5.67, 22.166], [0.571, 2.899, 19.171], [5.531, 8.256, 23.27], [3.871, 5.71, 15.556], [8.903, 10.386, 17.807], [7.277, 0.419, 22.166], [3.782, 5.452, 20.103], [7.275, 1.859, 23.694], [4.311, 0.437, 16.233], [0.279, 9.552, 23.632], [2.027, 6.783, 21.877], [7.028, 8.316, 19.093], [7.661, 6.538, 17.884], [2.026, 1.533, 21.873], [9.37, 7.864, 18.341], [9.023, 3.006, 23.27], [2.898, 9.746, 17.206], [8.201, 9.93, 15.102], [7.231, 5.062, 16.476], [9.218, 4.034, 19.565], [4.096, 9.984, 18.797], [2.024, 3.005, 23.266], [7.282, 9.553, 23.642], [3.224, 7.555, 17.726], [3.779, 2.809, 19.47], [3.779, 7.113, 23.689], [7.381, 0.395, 19.983], [0.862, 9.555, 17.395], [5.534, 4.508, 19.532], [9.505, 8.988, 16.388], [8.609, 1.197, 14.285], [0.276, 1.858, 23.69], [3.777, 5.67, 22.164], [9.028, 6.783, 21.878], [3.763, 8.607, 13.488], [10.697, 1.049, 18.154], [9.026, 1.536, 21.877], [2.188, 4.004, 19.652], [9.828, 1.596, 15.881], [3.781, 9.555, 23.64], [0.28, 7.11, 23.693], [6.084, 1.654, 17.612], [8.745, 9.388, 19.545], [5.534, 9.504, 21.684], [5.527, 1.532, 21.88], [9.269, 5.28, 18.087], [9.03, 8.257, 23.267], [7.276, 5.668, 22.167], [0.387, 5.308, 20.098], [9.479, 6.642, 11.892], [3.776, 0.419, 22.163], [7.267, 4.301, 23.644], [2.033, 9.504, 21.679], [8.928, 2.33, 18.345], [5.523, 3.007, 23.268], [7.307, 5.587, 19.928], [10.477, 0.151, 19.918], [4.123, 2.182, 17.465], [9.018, 4.256, 21.686], [7.281, 7.109, 23.694], [2.024, 4.254, 21.683], [7.186, 8.036, 14.296], [0.269, 4.301, 23.64], [3.772, 4.304, 23.641], [7.092, 3.144, 19.744], [3.921, 5.845, 17.322], [7.965, 7.651, 16.18], [5.654, 1.562, 11.38], [3.632, 2.995, 15.723], [2.288, 5.093, 17.893], [0.943, 3.542, 14.573], [4.002, 0.111, 13.478], [9.946, 3.748, 15.937], [10.52, 8.965, 14.647], [8.19, 8.702, 12.776], [4.944, 8.239, 19.599], [5.198, 0.266, 14.74], [4.761, 4.192, 17.676], [2.151, 7.367, 13.402], [2.762, 8.825, 15.364], [0.998, 6.916, 18.316], [0.54, 6.945, 16.181], [7.3, 6.073, 14.068], [5.647, 4.09, 14.439], [8.229, 3.489, 14.593], [1.322, 7.856, 14.846], [7.323, 1.687, 18.772]]}, "run_times": ["melt and quench of 2 cells with the learned potential PET-MAD, 64 runs (166 atoms): 2,166 to 7,622 s each on 4 vCPUs (AMD EPYC, Intel Xeon).", "r²SCAN relaxation, 128 runs (166 atoms): 136 to 1,329 s each on 16 vCPUs (AMD EPYC, Intel Xeon).", "HSE06 single point, 4 runs (166 atoms): 404 to 640 s each on 16 vCPUs (AMD EPYC, Intel Xeon)."]}